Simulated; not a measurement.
{"material": "amorphous Sn₃₈Zn₃₂In₃₀ oxide", "family": "amorphous oxide semiconductors", "design": {"base": "In", "second": "Zn", "second_percent": 32, "third": "Sn", "third_percent": 38, "fourth": null, "fourth_percent": 0}, "nominal_atomic_percent": {"In": 11.86, "O": 60.47, "Sn": 15.02, "Zn": 12.65}, "method": "The learned potential PET-MAD-S 1.6 cooled 6 melts of about 100 atoms (starting temperature 3200 to 3600 K) at 71 to 80 K/ps, with its pressure corrected to DFT's, to 45% of their starting temperature, and then to 300 K in a few ps. r²SCAN+rVV10 then relaxed each glass's atoms and volume at 0 K. Springs kept the hot anions from pairing. So fast a quench leaves more disorder than a real glass has, and the composition may really crystallise or unmix. VASP then calculated the cells in r²SCAN+rVV10 at one k-point, without spin. A cell counts as relaxed if no force is over 0.15 eV/Å. A learned potential proposes how the ions follow a strain or a field, and directions in which it slides are pinned. That can leave one cell's modulus a fifth too high. The moduli are Voigt's averages, an upper bound. Neighbours are counted within 1.32 times the cation's usual distance to its three nearest anions, and their means are over the cations. The mean bond length averages each kind of bond's median. The formation energy is from the elements' crystals and molecules, whose runs had their own cutoff and k-meshes, with no correction. The electrons' responses are plain r²SCAN's. ε∞ is from our DFT code, by perturbation theory on a 3×3×3 mesh, with the cells as VASP had relaxed them. The ions' part of κ is VASP's, with Born charges from a finite field at one k-point. The spectrum is VASP's, of independent electrons on a 3×3×3 mesh, with the empty bands raised by HSE06's shift. Tauc's line is fitted where α is 30,000 to 200,000 per cm, and no gap is given where it ends well below the cells' lowest transitions. The index is at 633 nm, from our DFT code's ε∞, with that spectrum's dispersion.", "check_against_measurements": {"summary": "Against measurements on dense films and bulk glasses of oxides and oxynitrides, this method's mean error, and its root-mean-square error in a change, were: density 1% low and 5% (45 cases); Young's modulus 18% low and 21% (29 cases); index 1% high and 3% (34 cases); dielectric constant κ 3% low and 37% (76 cases); Tauc gap 13% low and 23% (31 cases, and 1 with no value). Over amorphous materials of all sorts, they were 1% high and 2% for 50 bond lengths, and 1% high and 13% for 53 coordination numbers. No formation energy or thermal conductivity was compared. Those cases had ε∞ from VASP's finite field at one k-point, so the index and κ with our DFT code's ε∞ haven't been compared with measurements.", "properties": {"density": {"bar": "met", "least_change_taken_as_resolved": "12%"}, "Young's modulus": {"bar": "missed, with an error in a change of 21% (23% among films), against a bar of 11% and 64% for predicting no change", "least_change_taken_as_resolved": "26%"}, "refractive index": {"bar": "missed, with an error in a change of 4.1% among films, against a bar of 3.5% and 19% for predicting no change", "least_change_taken_as_resolved": "7%"}, "dielectric constant κ": {"bar": "missed, with an error in a change of 37% (45% among films), against a bar of 15% and 90% for predicting no change", "least_change_taken_as_resolved": "57%"}, "mean bond length": {"bar": "missed, with an error in a change of 2.7% among films, against a bar of 2% and 22% for predicting no change", "least_change_taken_as_resolved": "4%"}, "mean coordination number": {"bar": "missed, with an error in a change of 13% (15% among films), against a bar of 10% and 69% for predicting no change", "least_change_taken_as_resolved": "17%"}}}, "density_g_per_cm3": {"mean": 6.484, "standard_error": 0.049, "cells": 6}, "youngs_modulus_gpa": {"mean": 113.166, "standard_error": 3.465, "cells": 6}, "refractive_index": {"mean": 2.137, "standard_error": 0.004, "cells": 4}, "static_dielectric_constant": {"mean": 15.69, "standard_error": 0.291, "cells": 4}, "mean_coordination": {"mean": 5.37, "standard_error": 0.053, "cells": 6}, "mean_bond_length_angstrom": {"mean": 2.079, "standard_error": 0.005, "cells": 6}, "formation_energy_ev_per_atom": {"mean": -1.722, "standard_error": 0.003, "cells": 6}, "reuss_lower_bound_on_youngs_modulus_gpa": 103.447, "neighbours": {"In": {"O": {"number": 5.667, "median_distance_angstrom": 2.156}}, "O": {"In": {"number": 1.121, "median_distance_angstrom": 2.156}, "Sn": {"number": 1.442, "median_distance_angstrom": 2.066}, "Zn": {"number": 0.948, "median_distance_angstrom": 2.008}}, "Sn": {"O": {"number": 5.833, "median_distance_angstrom": 2.066}}, "Zn": {"O": {"number": 4.539, "median_distance_angstrom": 2.008}}}, "notes_on_the_results": {"remarks": ["HSE06's highest filled and lowest empty levels at Γ, which may be a defect's, lie 2.17, 2.35, 2.24, 2.34 eV apart in the cells. It puts the six levels on each side of the gap 1.16 eV further apart, on average, than r²SCAN does.", "No Tauc gap is given, since the fitted line ends below the cells' lowest transitions.", "The cells' own indices are 2.142, 2.127, 2.136, 2.145, and those cells' mean density is 6.416 g/cm³."]}, "run_times": ["r²SCAN response to a field in our DFT code, 4 runs (99 to 101 atoms): 28 to 36 s each on one H100."]}